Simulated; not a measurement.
{"conductor": "Ir (fcc)", "grain_boundary": "asymmetric 35.4° boundary (1 -4 1)/(-11 -4 5) (Σ27)", "guest": "C", "series": ["One C atom in each repeat of the asymmetric 35.4° boundary (1 -4 1)/(-11 -4 5) (Σ27) of Ir (fcc)"], "method_of_the_energies": "Plane-wave PAW DFT in our DFT code, at 0 K, without vibrations or spin–orbit coupling. The periodic cell has 200 atoms, and two boundaries about 15 Å apart, which an inversion makes alike. r²SCAN relaxed its atoms (to 0.015 eV/Å, on a coarser mesh, and without the program's test for saddles) and its third vector. The energies are single points on a mesh of 22 k-points in the whole zone, in a single layer along the normal, with a Gaussian smearing of 0.15 eV extrapolated to none, and with the search for lower electronic states on. Those in PBEsol and RPBE are on r²SCAN's structures, scaled evenly to each method's own bulk volume. The plane waves fade out smoothly around 570 eV in r²SCAN, 510 eV in PBEsol and 510 eV in RPBE. The segregation energy is the cost of moving the guest to the boundary from the perfect crystal, so a negative one favours the boundary. In the perfect crystal the guest has the lowest of 3 forms that r²SCAN relaxed, in holes that a learned potential proposed or in an atom's place. That cell is fixed, and has 144 sites and 70 k-points. Any of the host's atoms that are gained or lost count at the bulk's energy. The clean boundary has the same cutoffs and k-points.", "method_of_the_resistance": "Landauer transmission at zero bias between two semi-infinite perfect crystals, from plane-wave PAW DFT in our DFT code, in r²SCAN, PBEsol, LAK (the meta-GGA of Lebeda, Aschebrock and Kümmel) and PBEsol+SOC (with spin–orbit coupling), all on one structure. The junction's potential comes from a slab of 298 atoms, with about 15 Å or more of each crystal, k-points that span 38 Å or more, a Gaussian smearing of 0.1 eV and no search for lower electronic states. Each crystal's potential comes from a bulk run of its own. The plane waves fade out smoothly around 570 eV in r²SCAN, 510 eV in PBEsol, 570 eV in LAK and 510 eV in PBEsol+SOC. The conductance per area, G, is averaged over the electrons' energies at 300 K, with the atoms at rest, and is summed over 50 inequivalent k-points in r²SCAN, on a fixed mesh of 12×8. With G₁ and G₂ the perfect crystals' ballistic conductances, the specific resistance is 1/G − (1/G₁ + 1/G₂)/2, a formula that takes the arriving electrons' directions to be randomised. 1 fΩ m² is 10⁻¹⁵ Ω m². The junction is one boundary of the periodic cell, cut midway to the next on each side, and not relaxed again. The program's second, refined self-consistent run was left out.", "structure_found_by": "The clean boundary is the lowest that r²SCAN relaxed after a search on learned potentials. The learned potential PET-MAD relaxed one C atom in each of 173 of the boundary's holes, which gave 148 unlike sites that lie within 4 Å of its plane and beside a disturbed atom. This series takes that potential's three lowest, and others spread evenly over its ranks. This one was number 47 from the lowest, and r²SCAN relaxed it, with no annealing. The guests repeat with the cell.", "tests": "For three lone O and C atoms at such boundaries in Ru and Cu, finer meshes at the boundary changed the segregation energy by at most 0.025 eV (2.5%). A finer sum over k-points, with 15 Å of each crystal in place of 11, changed the added resistance by at most 3% of itself. Thicker grains weren't tested with a guest. Without one, grains about 1.7 times as thick changed the resistance by 7% in MoSi2, by 4% in Cu and by under 2% in seven other conductors. On 15 ordered grain boundaries in 11 conductors, 25 Å of each crystal in the slab changed the resistance by at most 0.5%. As a second code, SIESTA with TBtrans repeated 21 of our smaller general boundaries and faults in PBEsol, on the same structures and by the same formula. Of those, 9 had guests, and all were drawn at random. Our DFT code's whole resistance differed from SIESTA's by a median 0.9%, and by at most 19%.", "lab_check": "We found no usable measurement of what a known amount of an impurity adds to a boundary's resistance. On elemental metals' clean boundaries this method missed its lab check, as in earlier studies, since real polycrystals resisted up to several times as much. These energies haven't been compared with measurements.", "geometry": {"chosen": "At random, from the boundaries with unlike planes on the two sides that fit a small periodic cell, are turned by over 15° and lie over 10° from a symmetric one, leaving out those near Σ3 to Σ11. It stands for a general boundary, but isn't a draw from a real film's.", "lower grain": {"plane": "(1 -4 1)", "along_x": "[1 0 -1]"}, "upper grain": {"plane": "(-11 -4 5)", "along_x": "[1 -4 -1]"}, "disorientation_deg": 35.4, "that_smallest_equivalent_rotation's_axis_from_the_boundary's_normal_deg": 18, "sigma": 27, "largest_strain_of_either_grain_in_the_plane_percent": 0.0, "r²SCAN_lattice_constants_A": [3.845, 3.845, 3.845]}, "guests_per_nm2": 1.06, "segregation_energy_eV": {"r²SCAN": -1.27, "PBEsol": -0.95, "RPBE": -1.04}, "resistance": {"r²SCAN": {"specific_resistance_fOhm_m2": 0.681, "conductance_per_fOhm_m2": 0.8531, "perfect_crystal's_ballistic_conductance_per_fOhm_m2": {"lower grain": 2.06, "upper grain": 2.02}, "percent_of_channels_reflected": {"lower grain": 58.5, "upper grain": 57.7}, "percent_that_must_reflect_for_want_of_a_channel_at_the_same_wavevector_of_this_cell": {"lower grain": 5.0, "upper grain": 3.0}, "change_in_the_resistance_on_every_other_k_point_percent": 0.8}, "PBEsol": {"specific_resistance_fOhm_m2": 0.668, "conductance_per_fOhm_m2": 0.8657, "perfect_crystal's_ballistic_conductance_per_fOhm_m2": {"lower grain": 2.07, "upper grain": 2.03}, "percent_of_channels_reflected": {"lower grain": 58.1, "upper grain": 57.4}, "percent_that_must_reflect_for_want_of_a_channel_at_the_same_wavevector_of_this_cell": {"lower grain": 5.0, "upper grain": 3.0}, "change_in_the_resistance_on_every_other_k_point_percent": 0.5}, "LAK": {"specific_resistance_fOhm_m2": 0.712, "conductance_per_fOhm_m2": 0.8256, "perfect_crystal's_ballistic_conductance_per_fOhm_m2": {"lower grain": 2.02, "upper grain": 1.98}, "percent_of_channels_reflected": {"lower grain": 59.2, "upper grain": 58.4}, "percent_that_must_reflect_for_want_of_a_channel_at_the_same_wavevector_of_this_cell": {"lower grain": 5.0, "upper grain": 3.0}, "change_in_the_resistance_on_every_other_k_point_percent": 1.1}, "PBEsol+SOC": {"specific_resistance_fOhm_m2": 0.708, "conductance_per_fOhm_m2": 0.8161, "perfect_crystal's_ballistic_conductance_per_fOhm_m2": {"lower grain": 1.94, "upper grain": 1.93}, "percent_of_channels_reflected": {"lower grain": 57.9, "upper grain": 57.6}, "percent_that_must_reflect_for_want_of_a_channel_at_the_same_wavevector_of_this_cell": {"lower grain": 4.0, "upper grain": 3.0}, "change_in_the_resistance_on_every_other_k_point_percent": 0.2}}, "its_range_across_methods_as_percent_of_their_mean": 6.4, "resistivity_that_one_such_boundary_across_a_line_every_10_nm_would_add_uOhm_cm": {"r²SCAN": 6.81, "PBEsol": 6.68, "LAK": 7.12, "PBEsol+SOC": 7.08}, "the_clean_boundary": {"r²SCAN_energy_J_m2": 1.98, "specific_resistance_fOhm_m2": {"r²SCAN": 0.622, "PBEsol": 0.611, "LAK": 0.649, "PBEsol+SOC": 0.649}}, "added_resistance": {"fOhm_m2": {"r²SCAN": 0.059, "PBEsol": 0.057, "LAK": 0.063, "PBEsol+SOC": 0.059}, "as_percent_of_the_clean": {"r²SCAN": 9.5, "PBEsol": 9.3, "LAK": 9.7, "PBEsol+SOC": 9.1}, "agreement": "Every method has the resistance rise.", "fOhm_m2_on_every_other_k_point": {"r²SCAN": 0.055, "PBEsol": 0.054, "LAK": 0.059, "PBEsol+SOC": 0.06}}, "the_boundary": {"about": "In r²SCAN, against the perfect crystal with as many atoms. An atom is disturbed if its dozen or so nearest neighbours lie, as a root mean square, over 0.27 Å from their places on either side. Those counts, the distances and the holes are of the host's atoms alone. A guest's neighbours reach to 1.25 times its shortest bond to another element, allowing for the atoms' sizes.", "guests": [{"height_over_the_boundary's_plane_A": 2.3, "neighbours_A": [["Ir", 1.88], ["Ir", 1.96], ["Ir", 1.97], ["Ir", 1.98]], "Voronoi_volume_A3": 11.0, "Bader_charge_e": -0.53}], "the_guest_in_the_bulk": {"sort": "an added atom", "neighbours_A": [["Ir", 2.03], ["Ir", 2.03], ["Ir", 2.03], ["Ir", 2.03], ["Ir", 2.03], ["Ir", 2.03]], "Voronoi_volume_A3": 8.4, "Bader_charge_e": -0.67}, "farthest_that_a_host_atom_moved_A": 0.74, "with_the_guests": {"repeat's_area_A2": 94.1, "excess_volume_A3_per_A2": 0.48, "disturbed_atoms_per_nm2": 41.5, "thickness_of_their_layer_A": 7.6, "change_in_pairs_within_3.28_A_per_nm2": {"Ir–Ir": -29.8}, "shortest_distances_A": {"Ir–Ir": {"here": 2.47, "in_the_bulk": 2.72}}, "roomiest_hole's_distance_to_its_atoms_A": {"here": 2.24, "in_the_bulk": 1.92}}, "clean": {"repeat's_area_A2": 94.1, "excess_volume_A3_per_A2": 0.39, "disturbed_atoms_per_nm2": 39.3, "thickness_of_their_layer_A": 6.6, "change_in_pairs_within_3.28_A_per_nm2": {"Ir–Ir": -24.4}, "shortest_distances_A": {"Ir–Ir": {"here": 2.48, "in_the_bulk": 2.72}}, "roomiest_hole's_distance_to_its_atoms_A": {"here": 2.18, "in_the_bulk": 1.92}}}, "structure": {"repeat_in_the_plane_A": [[8.1564, 0.0, 0.0], [2.7188, 11.5349, 0.0]], "lower_crystal": {"fills_the_heights_below_A": 0.0, "vectors_A": [[-2.7188, 0.0, 0.0], [0.0, -11.5349, 0.0], [1.3594, -4.4858, 0.4531]], "atoms_A": [["Ir", 0.68, 2.243, -0.227]]}, "atoms_between_A": [["Ir", 10.219, 9.293, 0.255], ["Ir", 7.482, 9.305, 0.264], ["Ir", 4.761, 9.302, 0.267], ["Ir", 6.118, 4.79, 0.63], ["Ir", 3.394, 4.805, 0.666], ["Ir", 8.827, 4.812, 0.674], ["Ir", 2.023, 0.31, 1.11], ["Ir", 4.754, 0.331, 1.133], ["Ir", 7.479, 0.323, 1.15], ["Ir", 8.837, 7.384, 1.591], ["Ir", 6.117, 7.362, 1.618], ["Ir", 3.405, 7.39, 1.63], ["Ir", 7.462, 2.871, 1.98], ["Ir", 4.764, 2.873, 1.99], ["Ir", 2.029, 2.862, 2.018], ["Ir", 8.873, 9.914, 2.496], ["Ir", 6.1, 9.929, 2.518], ["Ir", 3.43, 9.956, 2.553], ["Ir", 4.764, 5.444, 2.913], ["Ir", 7.477, 5.455, 2.918], ["Ir", 2.022, 5.432, 2.919], ["Ir", 3.354, 0.948, 3.388], ["Ir", 6.134, 0.96, 3.398], ["Ir", 0.688, 0.968, 3.453], ["Ir", 7.491, 8.015, 3.877], ["Ir", 2.027, 8.002, 3.901], ["Ir", 4.756, 8.039, 3.952], ["Ir", 3.42, 3.504, 4.205], ["Ir", 8.764, 3.513, 4.223], ["Ir", 6.12, 3.503, 4.27], ["Ir", 7.496, 10.572, 4.644], ["Ir", 10.23, 10.602, 4.749], ["Ir", 4.73, 10.69, 4.965], ["Ir", 3.395, 6.091, 5.087], ["Ir", 6.121, 6.089, 5.195], ["Ir", 8.838, 6.099, 5.201], ["Ir", 4.731, 1.638, 5.528], ["Ir", 7.503, 1.63, 5.68], ["Ir", 6.174, 8.708, 6.149], ["Ir", 3.265, 8.568, 6.252], ["Ir", 1.957, 3.943, 6.278], ["Ir", 4.781, 4.09, 6.478], ["Ir", 7.439, 4.166, 6.537], ["Ir", 8.854, 9.756, 6.732], ["Ir", 1.833, 1.37, 6.844], ["Ir", 6.721, 11.215, 6.967], ["Ir", 9.263, 7.389, 7.475], ["Ir", 3.161, 5.82, 7.583], ["Ir", 6.945, 6.554, 7.61], ["Ir", 4.5, 10.357, 7.78], ["Ir", 7.712, 0.318, 7.913], ["Ir", 5.456, 1.837, 8.043], ["Ir", 3.169, 3.272, 8.389], ["Ir", 4.547, 7.887, 8.511], ["Ir", 9.01, 4.879, 8.515], ["Ir", 2.3, 9.326, 8.831], ["Ir", 8.192, 10.793, 9.029], ["C", 5.864, 6.547, 9.144], ["Ir", 3.201, 0.755, 9.179], ["Ir", 0.926, 2.207, 9.287], ["Ir", 6.857, 3.697, 9.414], ["Ir", 4.588, 5.137, 9.645], ["Ir", 2.274, 6.761, 9.816], ["Ir", 8.186, 8.234, 9.895], ["Ir", 5.934, 9.713, 10.07], ["Ir", 3.666, 11.205, 10.19], ["Ir", 6.833, 1.183, 10.326], ["Ir", 4.597, 2.649, 10.548], ["Ir", 2.268, 4.146, 10.715], ["Ir", 8.214, 5.656, 10.889], ["Ir", 5.988, 7.15, 11.0], ["Ir", 3.658, 8.646, 11.132], ["Ir", 9.553, 10.151, 11.263], ["Ir", 4.568, 0.09, 11.433], ["Ir", 2.291, 1.586, 11.596], ["Ir", 8.176, 3.071, 11.713], ["Ir", 5.947, 4.57, 11.887], ["Ir", 3.651, 6.089, 12.043], ["Ir", 9.541, 7.591, 12.212], ["Ir", 7.276, 9.064, 12.322], ["Ir", 5.022, 10.564, 12.477], ["Ir", 8.185, 0.509, 12.628], ["Ir", 5.941, 2.011, 12.792], ["Ir", 3.667, 3.508, 12.937], ["Ir", 1.395, 5.008, 13.103], ["Ir", 7.282, 6.513, 13.267], ["Ir", 5.017, 8.012, 13.414], ["Ir", 2.762, 9.497, 13.547], ["Ir", 8.649, 10.99, 13.699], ["Ir", 3.654, 0.955, 13.847], ["Ir", 1.383, 2.45, 13.99], ["Ir", 7.296, 3.944, 14.173], ["Ir", 5.03, 5.434, 14.295], ["Ir", 2.752, 6.941, 14.436], ["Ir", 8.642, 8.436, 14.621], ["Ir", 6.381, 9.926, 14.76], ["Ir", 4.116, 11.418, 14.898], ["Ir", 7.295, 1.381, 15.049], ["Ir", 5.022, 2.868, 15.202], ["Ir", 2.753, 4.368, 15.342]], "upper_crystal": {"fills_the_heights_above_A": 15.437, "vectors_A": [[8.1564, 0.0, 0.0], [2.7188, 11.5349, 0.0], [-2.2657, 1.4953, 0.151]], "atoms_A": [["Ir", 2.754, 4.37, 15.362]]}}, "run_times": ["relaxations of the guest in the boundary's holes, on the learned potential PET-MAD (200 atoms): 904 s on 32 vCPUs (AMD EPYC).", "r²SCAN relaxation of the boundary with its guest, in our DFT code (200 atoms): 21 s on one H100.", "r²SCAN relaxation of the clean boundary, in our DFT code (198 atoms): 70 s on 32 vCPUs (AMD EPYC).", "relaxations of the guest in the perfect crystal's holes, on the learned potential PET-MAD (145 atoms): 71 s on 32 vCPUs (AMD EPYC).", "r²SCAN relaxation of the guest in the perfect crystal, in our DFT code, 3 runs (144 to 145 atoms): 13 to 32 s each on one H200.", "r²SCAN single point of the perfect supercell, in our DFT code, 2 runs (144 atoms): 12 to 70 s each on one H200.", "r²SCAN single point of the guest in the perfect crystal, in our DFT code (145 atoms): 108 s on one H200.", "PBEsol relaxation of the bulk, in our DFT code (1 atoms): 6 s on 16 vCPUs (AMD EPYC).", "PBEsol single point of the guest in the perfect crystal, in our DFT code (145 atoms): 63 s on one H200.", "PBEsol single point of the perfect supercell, in our DFT code (144 atoms): 47 s on one H200.", "RPBE relaxation of the bulk, in our DFT code (1 atoms): 9 s on 16 vCPUs (AMD EPYC).", "RPBE single point of the guest in the perfect crystal, in our DFT code (145 atoms): 61 s on one H200.", "RPBE single point of the perfect supercell, in our DFT code (144 atoms): 40 s on one H200.", "r²SCAN single point of the bicrystal with its guests, in our DFT code (200 atoms): 80 s on one H100.", "r²SCAN single points of the grains' perfect crystals, in our DFT code (1 atoms): 15 s on one H200.", "PBEsol single point of the bicrystal with its guests, in our DFT code (200 atoms): 840 s on 32 vCPUs (AMD EPYC).", "PBEsol single points of the grains' perfect crystals, in our DFT code (1 atoms): 12 s on one H100.", "RPBE single point of the bicrystal with its guests, in our DFT code (200 atoms): 1,558 s on 32 vCPUs (AMD EPYC 9755).", "RPBE single points of the grains' perfect crystals, in our DFT code (1 atoms): 11 s on one H100.", "r²SCAN single point of the bicrystal, in our DFT code (198 atoms): 78 s on one H200.", "PBEsol single point of the bicrystal, in our DFT code (198 atoms): 35 s on one H100.", "RPBE single point of the bicrystal, in our DFT code (198 atoms): 37 s on one H100.", "r²SCAN transmission in our DFT code, 2 runs (297 to 298 atoms): 262 to 299 s each on one H100.", "PBEsol transmission in our DFT code, 2 runs (297 to 298 atoms): 224 to 238 s each on one H100.", "LAK transmission in our DFT code, 2 runs (297 to 298 atoms): 265 to 298 s each on one H100.", "transmission in our DFT code, with no result as it ran out of memory, 2 runs: 141 to 172 s each on one H100.", "PBEsol+SOC transmission in our DFT code, in which at least one calculation stopped for want of memory, 2 runs: 3 to 10 s each on 32 vCPUs (AMD EPYC, Intel Xeon).", "PBEsol+SOC transmission in our DFT code, 2 runs (297 to 298 atoms): 2,487 to 3,894 s each on one H100.", "r²SCAN relaxation of the boundary with its guests taken out again, in our DFT code (198 atoms): 701 s on 32 vCPUs (Intel Xeon)."]}